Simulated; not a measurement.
{"material": "monolayer α-In₂Se₃ (octahedral In down) on Os(10-10)", "family": "contacts to monolayer semiconductors", "design": {"channel": "octa-down-In2Se3", "contact": "Os", "face": "(10-10)"}, "system": "monolayer α-In₂Se₃ (octahedral In down) on Os(10-10)", "channel": "α-In₂Se₃ (octahedral In down)", "contact": "Os", "contact_structure": "hcp", "contact_face": "(10-10)", "method": "One unstrained sheet on a slab of the contact, relaxed in r²SCAN+rVV10 by our DFT code, with 0.1 eV of Gaussian smearing, from a structure that the learned potential PET-MAD had chosen and relaxed. The free sheet's HSE06 band edges, with spin–orbit shifts from r²SCAN in VASP, are placed by the electrostatic potential at the sheet's innermost atoms. The values are the cells' weighted mean.", "check_against_measurements": {"summary": "Against published spectra of 18 monolayers on clean conductors (such as those of Bruix et al.), hole barriers were 0.20 eV off (root mean square, and 0.64 at worst), and the change from one channel to another 0.13 eV off, while three monolayer transistors' electron barriers (Xing et al. and Liu et al.) were 0.16 to 0.63 eV under the calculated ones. The change from one contact to another is much less sure: in those spectra it was 0.23 eV off, no better than predicting no change (0.20), and in devices, mostly of thicker flakes that were calculated as one sheet, it was 0.34 eV off against 0.42, a gain that rests on one laboratory's series, with only 5 of 14 large calculated changes measured at half their size or more. One more measured contact gave no result, as its relaxation didn't settle. A later comparison, with one spectrum each of MoSSe, WSSe, PtTe₂, phosphorene, arsenene and PbI₂ (such as that of Sakano et al.), was worse: their hole barriers were 0.38 eV off (0.73 for phosphorene), and a change of channel 0.41 eV, against 0.73 for predicting none. Beyond those, only the dichalcogenides of Mo and W, PtSe₂, InSe and GaSe were compared. The other properties, the metallic compounds and most of the other contacts weren't.", "properties": {"electron barrier": {"bar": "missed, with an error of 0.23 eV in a change of contact in spectra, against 0.20 for predicting no change, though it met the bar in devices and, over all the spectra, for a change of channel", "least_change_taken_as_resolved": "0.45 eV"}, "hole barrier": {"bar": "missed, with an error of 0.23 eV in a change of contact in spectra, against 0.20 for predicting no change, though it met the bar in devices and, over all the spectra, for a change of channel", "least_change_taken_as_resolved": "0.45 eV"}}, "failed": {"a barrier's change between two contacts, against spectra": "an error in a change of 0.23 eV, against a bar of 0.40 and 0.20 for predicting no change, though it beat that against devices"}}, "limits": "This is an ideal, clean and static contact to an undoped sheet, unlike a metal that is evaporated straight onto one. The free sheet's edges are moved rigidly, which leaves out the contact's screening of the gap and the mixing of their states. Barriers read from transistors can be far lower. Only pure Fe, Co and Ni have spin, and no charge density wave is looked for, though a contact's free top layer can relax into one. The sheet can shift one thin slab's work function by up to about 0.3 eV.", "notes": ["its edges are moved with the potential at its middle, so once carriers enter a band that lies on one side, the barriers can be off by about 0.3 eV"], "caution": "Some of these results are doubtful; see the notes after them.", "definitions": "The electron barrier is the sheet's conduction edge less the Fermi level, and the hole barrier the Fermi level less its valence edge. The spacing is between the two facing planes of atoms. The work of separation parts the two without letting either relax.", "free_sheet": {"structure": "α", "lattice_A": [4.028, 4.028], "ionisation_energy_eV": 6.893, "electron_affinity_eV": 5.355}, "values": {"electron_barrier_eV": 0.115, "hole_barrier_eV": 1.422, "work_function_of_slab_underside_eV": 5.197, "vacuum_level_change_on_adding_sheet_eV": -0.85, "rigid_work_of_separation_J_per_m2": 3.896, "spacing_between_outer_planes_A": 1.926}, "cells": [{"contact_thickness": "8 planes", "contact_strains": [0.0221, -0.0264], "area_A2": 140.5, "weight": 0.5, "values": {"electron_barrier_eV": 0.128, "hole_barrier_eV": 1.409, "work_function_of_slab_underside_eV": 5.207, "vacuum_level_change_on_adding_sheet_eV": -0.848, "rigid_work_of_separation_J_per_m2": 3.914, "spacing_between_outer_planes_A": 1.93}, "largest_force_eV_per_A": 0.03, "structure_from_learned_potential": {"cell_A": [[-8.056, 0.0, 0.0], [-2.014, -17.441, 0.0], [0.0, 0.0, 31.653]], "symbols": ["Se", "In", "Se", "In", "Se", "Se", "In", "Se", "In", "Se", "Se", "In", "Se", "In", "Se", "Se", "In", "Se", "In", "Se", "Se", "In", "Se", "In", "Se", "Se", "In", "Se", "In", "Se", "Se", "In", "Se", "In", "Se", "Se", "In", "Se", "In", "Se", "Se", "In", "Se", "In", "Se", "Se", "In", "Se", "In", "Se", "Os", "Os", "Os", "Os", "Os", "Os", "Os", "Os", "Os", "Os", "Os", "Os", "Os", "Os", "Os", "Os", "Os", "Os", "Os", "Os", "Os", "Os", "Os", "Os", "Os", "Os", "Os", "Os", "Os", "Os", "Os", "Os", "Os", "Os", "Os", "Os", "Os", "Os", "Os", "Os", "Os", "Os", "Os", "Os", "Os", "Os", "Os", "Os", "Os", "Os", "Os", "Os", "Os", "Os", "Os", "Os", "Os", "Os", "Os", "Os", "Os", "Os", "Os", "Os", "Os", "Os", "Os", "Os", "Os", "Os", "Os", "Os", "Os", "Os", "Os", "Os", "Os", "Os", "Os", "Os", "Os", "Os", "Os", "Os", "Os", "Os", "Os", "Os", "Os", "Os", "Os", "Os", "Os", "Os", "Os", "Os"], "positions_A": [[-13.925, -21.14, 23.885], [-13.94, -18.828, 22.67], [-13.809, -18.988, 20.096], [-11.748, -20.148, 18.487], [-14.048, -21.224, 16.852], [-9.946, -21.109, 23.787], [-9.927, -18.86, 22.449], [-9.92, -18.602, 19.927], [-7.933, -19.96, 18.63], [-9.77, -21.436, 17.158], [-11.888, -17.57, 23.641], [-12.017, -15.15, 22.471], [-11.918, -15.067, 19.904], [-9.832, -15.79, 17.943], [-11.58, -17.74, 16.839], [-13.921, -14.35, 24.162], [-13.962, -11.776, 23.522], [-13.572, -11.933, 21.063], [-12.933, -12.233, 17.542], [-14.3, -14.529, 16.304], [-7.956, -17.688, 23.759], [-7.903, -15.231, 22.76], [-7.88, -15.367, 20.201], [-5.76, -16.563, 18.915], [-7.653, -17.522, 17.175], [-9.998, -14.231, 23.955], [-9.858, -11.736, 23.056], [-9.812, -11.99, 20.539], [-7.444, -12.769, 19.274], [-10.203, -13.166, 17.202], [-11.797, -10.691, 24.576], [-11.911, -8.405, 23.306], [-11.679, -8.276, 20.786], [-9.703, -9.561, 19.089], [-11.69, -9.973, 16.307], [-7.99, -10.694, 24.653], [-7.86, -8.402, 23.348], [-7.678, -8.46, 20.827], [-5.563, -9.701, 19.423], [-7.697, -10.855, 16.125], [-9.887, -7.024, 24.299], [-9.93, -4.961, 22.654], [-10.085, -4.942, 20.11], [-8.073, -6.469, 18.809], [-10.386, -6.62, 16.086], [-5.843, -7.047, 24.371], [-5.874, -4.961, 22.751], [-6.026, -4.842, 20.212], [-4.228, -6.379, 18.606], [-6.363, -7.41, 16.305], [-0.027, 0.007, 14.724], [-2.681, -0.004, 14.708], [-2.509, -4.315, 14.765], [-2.32, -8.691, 14.698], [-2.192, -13.195, 14.781], [-5.377, -0.063, 14.773], [-5.183, -4.324, 14.72], [-5.02, -8.721, 14.73], [-4.876, -13.103, 14.776], [-7.87, -4.229, 14.764], [-7.713, -8.743, 14.716], [-7.578, -13.107, 14.75], [-6.616, -2.159, 13.976], [-1.265, -2.189, 13.967], [-1.044, -6.501, 13.964], [-9.003, -10.936, 13.975], [-8.837, -15.281, 13.973], [-3.929, -2.165, 13.97], [-3.761, -6.518, 13.982], [-3.612, -10.922, 13.997], [-3.452, -15.265, 13.972], [-6.452, -6.516, 13.992], [-6.293, -10.923, 13.986], [-6.154, -15.298, 13.981], [-6.713, 0.0, 12.431], [-1.343, 0.0, 12.431], [-1.175, -4.36, 12.431], [-1.007, -8.72, 12.431], [-8.895, -13.081, 12.431], [-4.028, 0.0, 12.431], [-3.86, -4.36, 12.431], [-3.692, -8.72, 12.431], [-3.524, -13.081, 12.431], [-6.545, -4.36, 12.431], [-6.377, -8.72, 12.431], [-6.21, -13.081, 12.431], [-5.286, -2.18, 11.638], [-7.972, -2.18, 11.638], [-7.804, -6.54, 11.638], [-7.636, -10.901, 11.638], [-7.468, -15.261, 11.638], [-2.601, -2.18, 11.638], [-2.434, -6.54, 11.638], [-2.266, -10.901, 11.638], [-2.098, -15.261, 11.638], [-5.119, -6.54, 11.638], [-4.951, -10.901, 11.638], [-4.783, -15.261, 11.638], [-5.37, 0.0, 10.02], [0.0, 0.0, 10.02], [-7.888, -4.36, 10.02], [-7.72, -8.72, 10.02], [-7.552, -13.081, 10.02], [-2.685, 0.0, 10.02], [-2.517, -4.36, 10.02], [-2.35, -8.72, 10.02], [-2.182, -13.081, 10.02], [-5.203, -4.36, 10.02], [-5.035, -8.72, 10.02], [-4.867, -13.081, 10.02], [-3.944, -2.18, 9.232], [-6.629, -2.18, 9.232], [-6.461, -6.54, 9.232], [-6.294, -10.901, 9.232], [-6.126, -15.261, 9.232], [-1.259, -2.18, 9.232], [-1.091, -6.54, 9.232], [-8.979, -10.901, 9.232], [-8.811, -15.261, 9.232], [-3.776, -6.54, 9.232], [-3.608, -10.901, 9.232], [-3.44, -15.261, 9.232], [-4.028, 0.0, 7.672], [-6.713, 0.0, 7.672], [-6.545, -4.36, 7.672], [-6.377, -8.72, 7.672], [-6.21, -13.081, 7.672], [-1.343, 0.0, 7.672], [-1.175, -4.36, 7.672], [-1.007, -8.72, 7.672], [-8.895, -13.081, 7.672], [-3.86, -4.36, 7.672], [-3.692, -8.72, 7.672], [-3.524, -13.081, 7.672], [-2.601, -2.18, 7.0], [-5.286, -2.18, 7.0], [-5.119, -6.54, 7.0], [-4.951, -10.901, 7.0], [-4.783, -15.261, 7.0], [-7.972, -2.18, 7.0], [-7.804, -6.54, 7.0], [-7.636, -10.901, 7.0], [-7.468, -15.261, 7.0], [-2.434, -6.54, 7.0], [-2.266, -10.901, 7.0], [-2.098, -15.261, 7.0]]}, "structure_after_dft": {"cell_A": [[-8.056, 0.0, 0.0], [-2.014, -17.441, 0.0], [0.0, 0.0, 31.653]], "symbols": ["Se", "In", "Se", "In", "Se", "Se", "In", "Se", "In", "Se", "Se", "In", "Se", "In", "Se", "Se", "In", "Se", "In", "Se", "Se", "In", "Se", "In", "Se", "Se", "In", "Se", "In", "Se", "Se", "In", "Se", "In", "Se", "Se", "In", "Se", "In", "Se", "Se", "In", "Se", "In", "Se", "Se", "In", "Se", "In", "Se", "Os", "Os", "Os", "Os", "Os", "Os", "Os", "Os", "Os", "Os", "Os", "Os", "Os", "Os", "Os", "Os", "Os", "Os", "Os", "Os", "Os", "Os", "Os", "Os", "Os", "Os", "Os", "Os", "Os", "Os", "Os", "Os", "Os", "Os", "Os", "Os", "Os", "Os", "Os", "Os", "Os", "Os", "Os", "Os", "Os", "Os", "Os", "Os", "Os", "Os", "Os", "Os", "Os", "Os", "Os", "Os", "Os", "Os", "Os", "Os", "Os", "Os", "Os", "Os", "Os", "Os", "Os", "Os", "Os", "Os", "Os", "Os", "Os", "Os", "Os", "Os", "Os", "Os", "Os", "Os", "Os", "Os", "Os", "Os", "Os", "Os", "Os", "Os", "Os", "Os", "Os", "Os", "Os", "Os", "Os", "Os"], "positions_A": [[-13.875, -21.313, 23.813], [-13.89, -18.981, 22.666], [-13.86, -19.006, 20.092], [-11.783, -20.002, 18.374], [-14.082, -21.348, 16.898], [-9.883, -21.259, 23.702], [-9.883, -19.013, 22.372], [-9.905, -18.603, 19.888], [-7.961, -19.976, 18.611], [-9.814, -21.438, 17.169], [-11.826, -17.704, 23.592], [-11.943, -15.34, 22.323], [-11.854, -15.204, 19.798], [-9.496, -15.618, 16.705], [-11.643, -17.664, 16.876], [-13.846, -14.471, 23.977], [-13.832, -11.896, 23.332], [-13.477, -11.825, 20.865], [-12.87, -12.3, 17.489], [-14.288, -14.512, 16.344], [-7.924, -17.814, 23.698], [-7.844, -15.386, 22.637], [-8.028, -15.341, 20.1], [-5.87, -16.538, 19.086], [-7.515, -17.581, 17.211], [-9.954, -14.352, 23.788], [-9.784, -11.848, 22.933], [-9.699, -11.84, 20.405], [-7.392, -12.794, 19.238], [-10.15, -13.142, 17.266], [-11.701, -10.855, 24.516], [-11.816, -8.516, 23.33], [-11.719, -8.286, 20.814], [-9.647, -9.32, 19.113], [-11.669, -9.918, 16.4], [-7.87, -10.893, 24.546], [-7.783, -8.505, 23.439], [-7.701, -8.271, 20.94], [-5.726, -9.472, 19.328], [-7.717, -10.871, 16.175], [-9.821, -7.11, 24.358], [-9.862, -5.135, 22.587], [-10.116, -4.859, 20.058], [-8.191, -6.418, 18.73], [-10.288, -6.612, 16.15], [-5.748, -7.132, 24.394], [-5.816, -5.13, 22.648], [-6.07, -4.907, 20.117], [-4.128, -6.362, 18.665], [-6.373, -7.408, 16.363], [-0.038, -0.045, 14.741], [-2.667, -0.013, 14.709], [-2.531, -4.339, 14.79], [-2.34, -8.653, 14.734], [-2.206, -13.126, 14.791], [-5.372, -0.082, 14.758], [-5.178, -4.307, 14.726], [-5.023, -8.723, 14.759], [-4.872, -13.115, 14.762], [-7.879, -4.257, 14.781], [-7.699, -8.761, 14.754], [-7.549, -13.081, 14.763], [-6.627, -2.175, 13.999], [-1.269, -2.213, 13.992], [-1.053, -6.502, 13.983], [-8.996, -10.92, 14.0], [-8.821, -15.266, 13.991], [-3.93, -2.162, 13.995], [-3.78, -6.523, 13.993], [-3.6, -10.908, 14.046], [-3.436, -15.253, 13.993], [-6.451, -6.521, 14.026], [-6.29, -10.91, 13.992], [-6.134, -15.3, 14.006], [-6.713, 0.0, 12.459], [-1.343, 0.0, 12.459], [-1.175, -4.36, 12.459], [-1.007, -8.72, 12.459], [-8.895, -13.081, 12.459], [-4.028, 0.0, 12.459], [-3.86, -4.36, 12.459], [-3.692, -8.72, 12.459], [-3.524, -13.081, 12.459], [-6.545, -4.36, 12.459], [-6.377, -8.72, 12.459], [-6.21, -13.081, 12.459], [-5.286, -2.18, 11.68], [-7.972, -2.18, 11.68], [-7.804, -6.54, 11.68], [-7.636, -10.901, 11.68], [-7.468, -15.261, 11.68], [-2.601, -2.18, 11.68], [-2.434, -6.54, 11.68], [-2.266, -10.901, 11.68], [-2.098, -15.261, 11.68], [-5.119, -6.54, 11.68], [-4.951, -10.901, 11.68], [-4.783, -15.261, 11.68], [-5.37, 0.0, 10.049], [0.0, 0.0, 10.049], [-7.888, -4.36, 10.049], [-7.72, -8.72, 10.049], [-7.552, -13.081, 10.049], [-2.685, 0.0, 10.049], [-2.517, -4.36, 10.049], [-2.35, -8.72, 10.049], [-2.182, -13.081, 10.049], [-5.203, -4.36, 10.049], [-5.035, -8.72, 10.049], [-4.867, -13.081, 10.049], [-3.944, -2.18, 9.273], [-6.629, -2.18, 9.273], [-6.461, -6.54, 9.273], [-6.294, -10.901, 9.273], [-6.126, -15.261, 9.273], [-1.259, -2.18, 9.273], [-1.091, -6.54, 9.273], [-8.979, -10.901, 9.273], [-8.811, -15.261, 9.273], [-3.776, -6.54, 9.273], [-3.608, -10.901, 9.273], [-3.44, -15.261, 9.273], [-4.028, 0.0, 7.694], [-6.713, 0.0, 7.694], [-6.545, -4.36, 7.694], [-6.377, -8.72, 7.694], [-6.21, -13.081, 7.694], [-1.343, 0.0, 7.694], [-1.175, -4.36, 7.694], [-1.007, -8.72, 7.694], [-8.895, -13.081, 7.694], [-3.86, -4.36, 7.694], [-3.692, -8.72, 7.694], [-3.524, -13.081, 7.694], [-2.601, -2.18, 7.039], [-5.286, -2.18, 7.039], [-5.119, -6.54, 7.039], [-4.951, -10.901, 7.039], [-4.783, -15.261, 7.039], [-7.972, -2.18, 7.039], [-7.804, -6.54, 7.039], [-7.636, -10.901, 7.039], [-7.468, -15.261, 7.039], [-2.434, -6.54, 7.039], [-2.266, -10.901, 7.039], [-2.098, -15.261, 7.039]]}}, {"contact_thickness": "10 planes", "contact_strains": [0.0221, -0.0264], "area_A2": 140.5, "weight": 0.5, "values": {"electron_barrier_eV": 0.102, "hole_barrier_eV": 1.436, "work_function_of_slab_underside_eV": 5.187, "vacuum_level_change_on_adding_sheet_eV": -0.851, "rigid_work_of_separation_J_per_m2": 3.879, "spacing_between_outer_planes_A": 1.922}, "largest_force_eV_per_A": 0.022, "structure_from_learned_potential": {"cell_A": [[-8.056, 0.0, 0.0], [-2.014, -17.441, 0.0], [0.0, 0.0, 33.984]], "symbols": ["Se", "In", "Se", "In", "Se", "Se", "In", "Se", "In", "Se", "Se", "In", "Se", "In", "Se", "Se", "In", "Se", "In", "Se", "Se", "In", "Se", "In", "Se", "Se", "In", "Se", "In", "Se", "Se", "In", "Se", "In", "Se", "Se", "In", "Se", "In", "Se", "Se", "In", "Se", "In", "Se", "Se", "In", "Se", "In", "Se", "Os", "Os", "Os", "Os", "Os", "Os", "Os", "Os", "Os", "Os", "Os", "Os", "Os", "Os", "Os", "Os", "Os", "Os", "Os", "Os", "Os", "Os", "Os", "Os", "Os", "Os", "Os", "Os", "Os", "Os", "Os", "Os", "Os", "Os", "Os", "Os", "Os", "Os", "Os", "Os", "Os", "Os", "Os", "Os", "Os", "Os", "Os", "Os", "Os", "Os", "Os", "Os", "Os", "Os", "Os", "Os", "Os", "Os", "Os", "Os", "Os", "Os", "Os", "Os", "Os", "Os", "Os", "Os", "Os", "Os", "Os", "Os", "Os", "Os", "Os", "Os", "Os", "Os", "Os", "Os", "Os", "Os", "Os", "Os", "Os", "Os", "Os", "Os", "Os", "Os", "Os", "Os", "Os", "Os", "Os", "Os", "Os", "Os", "Os", "Os", "Os", "Os", "Os", "Os", "Os", "Os", "Os", "Os", "Os", "Os", "Os", "Os", "Os", "Os", "Os", "Os", "Os", "Os", "Os", "Os"], "positions_A": [[-13.884, -21.179, 26.243], [-13.913, -18.856, 25.05], [-13.796, -19.011, 22.474], [-11.743, -20.157, 20.887], [-14.039, -21.278, 19.25], [-9.923, -21.142, 26.155], [-9.897, -18.884, 24.834], [-9.902, -18.644, 22.308], [-7.911, -19.964, 20.972], [-9.779, -21.418, 19.53], [-11.862, -17.601, 26.023], [-11.997, -15.178, 24.834], [-11.876, -15.119, 22.265], [-9.818, -15.818, 20.263], [-11.603, -17.769, 19.211], [-13.893, -14.407, 26.56], [-13.903, -11.826, 25.931], [-13.459, -11.988, 23.48], [-12.867, -12.288, 19.936], [-14.305, -14.529, 18.672], [-7.927, -17.736, 26.166], [-7.869, -15.287, 25.145], [-7.855, -15.426, 22.587], [-5.73, -16.596, 21.278], [-7.632, -17.534, 19.536], [-9.97, -14.275, 26.326], [-9.831, -11.786, 25.416], [-9.738, -12.023, 22.897], [-7.354, -12.818, 21.687], [-10.175, -13.172, 19.584], [-11.736, -10.703, 26.955], [-11.853, -8.438, 25.64], [-11.587, -8.304, 23.124], [-9.62, -9.595, 21.411], [-11.696, -9.981, 18.674], [-7.955, -10.706, 26.984], [-7.805, -8.441, 25.644], [-7.581, -8.456, 23.118], [-5.465, -9.772, 21.794], [-7.675, -10.855, 18.504], [-9.819, -7.062, 26.628], [-9.893, -4.991, 24.998], [-10.073, -4.976, 22.452], [-8.004, -6.41, 21.172], [-10.304, -6.666, 18.51], [-5.8, -7.097, 26.712], [-5.847, -4.989, 25.12], [-5.984, -4.834, 22.582], [-4.188, -6.452, 20.914], [-6.343, -7.405, 18.668], [-0.028, 0.006, 17.109], [-2.685, -0.008, 17.083], [-2.511, -4.318, 17.157], [-2.319, -8.695, 17.09], [-2.193, -13.195, 17.161], [-5.378, -0.072, 17.138], [-5.188, -4.312, 17.102], [-5.012, -8.714, 17.11], [-4.876, -13.104, 17.154], [-7.87, -4.245, 17.14], [-7.701, -8.746, 17.096], [-7.573, -13.1, 17.13], [-6.623, -2.167, 16.355], [-1.26, -2.189, 16.34], [-1.05, -6.51, 16.364], [-8.997, -10.93, 16.361], [-8.84, -15.283, 16.351], [-3.934, -2.171, 16.346], [-3.764, -6.517, 16.343], [-3.615, -10.926, 16.372], [-3.455, -15.264, 16.351], [-6.441, -6.504, 16.364], [-6.293, -10.919, 16.357], [-6.156, -15.296, 16.36], [-6.713, 0.0, 14.814], [-1.343, 0.0, 14.814], [-1.175, -4.36, 14.814], [-1.007, -8.72, 14.814], [-8.895, -13.081, 14.814], [-4.028, 0.0, 14.814], [-3.86, -4.36, 14.814], [-3.692, -8.72, 14.814], [-3.524, -13.081, 14.814], [-6.545, -4.36, 14.814], [-6.377, -8.72, 14.814], [-6.21, -13.081, 14.814], [-5.286, -2.18, 14.013], [-7.972, -2.18, 14.013], [-7.804, -6.54, 14.013], [-7.636, -10.901, 14.013], [-7.468, -15.261, 14.013], [-2.601, -2.18, 14.013], [-2.434, -6.54, 14.013], [-2.266, -10.901, 14.013], [-2.098, -15.261, 14.013], [-5.119, -6.54, 14.013], [-4.951, -10.901, 14.013], [-4.783, -15.261, 14.013], [-5.37, 0.0, 12.415], [0.0, 0.0, 12.415], [-7.888, -4.36, 12.415], [-7.72, -8.72, 12.415], [-7.552, -13.081, 12.415], [-2.685, 0.0, 12.415], [-2.517, -4.36, 12.415], [-2.35, -8.72, 12.415], [-2.182, -13.081, 12.415], [-5.203, -4.36, 12.415], [-5.035, -8.72, 12.415], [-4.867, -13.081, 12.415], [-3.944, -2.18, 11.627], [-6.629, -2.18, 11.627], [-6.461, -6.54, 11.627], [-6.294, -10.901, 11.627], [-6.126, -15.261, 11.627], [-1.259, -2.18, 11.627], [-1.091, -6.54, 11.627], [-8.979, -10.901, 11.627], [-8.811, -15.261, 11.627], [-3.776, -6.54, 11.627], [-3.608, -10.901, 11.627], [-3.44, -15.261, 11.627], [-4.028, 0.0, 10.024], [-6.713, 0.0, 10.024], [-6.545, -4.36, 10.024], [-6.377, -8.72, 10.024], [-6.21, -13.081, 10.024], [-1.343, 0.0, 10.024], [-1.175, -4.36, 10.024], [-1.007, -8.72, 10.024], [-8.895, -13.081, 10.024], [-3.86, -4.36, 10.024], [-3.692, -8.72, 10.024], [-3.524, -13.081, 10.024], [-2.601, -2.18, 9.232], [-5.286, -2.18, 9.232], [-5.119, -6.54, 9.232], [-4.951, -10.901, 9.232], [-4.783, -15.261, 9.232], [-7.972, -2.18, 9.232], [-7.804, -6.54, 9.232], [-7.636, -10.901, 9.232], [-7.468, -15.261, 9.232], [-2.434, -6.54, 9.232], [-2.266, -10.901, 9.232], [-2.098, -15.261, 9.232], [-2.685, 0.0, 7.672], [-5.37, 0.0, 7.672], [-5.203, -4.36, 7.672], [-5.035, -8.72, 7.672], [-4.867, -13.081, 7.672], [0.0, 0.0, 7.672], [-7.888, -4.36, 7.672], [-7.72, -8.72, 7.672], [-7.552, -13.081, 7.672], [-2.517, -4.36, 7.672], [-2.35, -8.72, 7.672], [-2.182, -13.081, 7.672], [-1.259, -2.18, 7.0], [-3.944, -2.18, 7.0], [-3.776, -6.54, 7.0], [-3.608, -10.901, 7.0], [-3.44, -15.261, 7.0], [-6.629, -2.18, 7.0], [-6.461, -6.54, 7.0], [-6.294, -10.901, 7.0], [-6.126, -15.261, 7.0], [-1.091, -6.54, 7.0], [-8.979, -10.901, 7.0], [-8.811, -15.261, 7.0]]}, "structure_after_dft": {"cell_A": [[-8.056, 0.0, 0.0], [-2.014, -17.441, 0.0], [0.0, 0.0, 33.984]], "symbols": ["Se", "In", "Se", "In", "Se", "Se", "In", "Se", "In", "Se", "Se", "In", "Se", "In", "Se", "Se", "In", "Se", "In", "Se", "Se", "In", "Se", "In", "Se", "Se", "In", "Se", "In", "Se", "Se", "In", "Se", "In", "Se", "Se", "In", "Se", "In", "Se", "Se", "In", "Se", "In", "Se", "Se", "In", "Se", "In", "Se", "Os", "Os", "Os", "Os", "Os", "Os", "Os", "Os", "Os", "Os", "Os", "Os", "Os", "Os", "Os", "Os", "Os", "Os", "Os", "Os", "Os", "Os", "Os", "Os", "Os", "Os", "Os", "Os", "Os", "Os", "Os", "Os", "Os", "Os", "Os", "Os", "Os", "Os", "Os", "Os", "Os", "Os", "Os", "Os", "Os", "Os", "Os", "Os", "Os", "Os", "Os", "Os", "Os", "Os", "Os", "Os", "Os", "Os", "Os", "Os", "Os", "Os", "Os", "Os", "Os", "Os", "Os", "Os", "Os", "Os", "Os", "Os", "Os", "Os", "Os", "Os", "Os", "Os", "Os", "Os", "Os", "Os", "Os", "Os", "Os", "Os", "Os", "Os", "Os", "Os", "Os", "Os", "Os", "Os", "Os", "Os", "Os", "Os", "Os", "Os", "Os", "Os", "Os", "Os", "Os", "Os", "Os", "Os", "Os", "Os", "Os", "Os", "Os", "Os", "Os", "Os", "Os", "Os", "Os", "Os"], "positions_A": [[-13.853, -21.268, 26.211], [-13.87, -18.938, 25.051], [-13.857, -19.009, 22.479], [-11.778, -20.018, 20.778], [-14.07, -21.314, 19.242], [-9.859, -21.212, 26.098], [-9.864, -18.972, 24.753], [-9.899, -18.599, 22.263], [-7.956, -19.973, 20.988], [-9.809, -21.419, 19.532], [-11.805, -17.661, 25.968], [-11.932, -15.308, 24.672], [-11.836, -15.23, 22.142], [-9.506, -15.595, 19.073], [-11.62, -17.709, 19.22], [-13.823, -14.454, 26.352], [-13.812, -11.88, 25.702], [-13.424, -11.881, 23.242], [-12.878, -12.274, 19.815], [-14.274, -14.518, 18.707], [-7.908, -17.78, 26.085], [-7.824, -15.358, 25.012], [-8.017, -15.351, 22.474], [-5.871, -16.548, 21.448], [-7.521, -17.571, 19.575], [-9.943, -14.31, 26.134], [-9.768, -11.817, 25.253], [-9.663, -11.854, 22.724], [-7.345, -12.821, 21.594], [-10.163, -13.125, 19.616], [-11.673, -10.806, 26.839], [-11.788, -8.49, 25.604], [-11.665, -8.317, 23.082], [-9.579, -9.358, 21.393], [-11.664, -9.892, 18.779], [-7.858, -10.853, 26.87], [-7.748, -8.479, 25.731], [-7.637, -8.324, 23.226], [-5.662, -9.566, 21.662], [-7.721, -10.868, 18.552], [-9.792, -7.102, 26.659], [-9.839, -5.066, 24.97], [-10.109, -4.874, 22.44], [-8.184, -6.414, 21.086], [-10.254, -6.609, 18.53], [-5.711, -7.122, 26.703], [-5.79, -5.066, 25.029], [-6.069, -4.903, 22.5], [-4.142, -6.338, 21.005], [-6.366, -7.406, 18.73], [-0.032, -0.036, 17.124], [-2.672, -0.009, 17.084], [-2.527, -4.36, 17.172], [-2.338, -8.648, 17.099], [-2.208, -13.129, 17.15], [-5.368, -0.08, 17.127], [-5.18, -4.307, 17.102], [-5.021, -8.724, 17.126], [-4.872, -13.112, 17.124], [-7.876, -4.26, 17.159], [-7.696, -8.768, 17.116], [-7.549, -13.079, 17.136], [-6.626, -2.176, 16.36], [-1.268, -2.215, 16.358], [-1.053, -6.493, 16.346], [-8.993, -10.921, 16.368], [-8.82, -15.275, 16.348], [-3.927, -2.165, 16.354], [-3.782, -6.519, 16.355], [-3.598, -10.907, 16.412], [-3.437, -15.257, 16.351], [-6.451, -6.516, 16.39], [-6.289, -10.912, 16.36], [-6.134, -15.304, 16.372], [-6.713, 0.0, 14.823], [-1.343, 0.0, 14.823], [-1.175, -4.36, 14.823], [-1.007, -8.72, 14.823], [-8.895, -13.081, 14.823], [-4.028, 0.0, 14.823], [-3.86, -4.36, 14.823], [-3.692, -8.72, 14.823], [-3.524, -13.081, 14.823], [-6.545, -4.36, 14.823], [-6.377, -8.72, 14.823], [-6.21, -13.081, 14.823], [-5.286, -2.18, 14.044], [-7.972, -2.18, 14.044], [-7.804, -6.54, 14.044], [-7.636, -10.901, 14.044], [-7.468, -15.261, 14.044], [-2.601, -2.18, 14.044], [-2.434, -6.54, 14.044], [-2.266, -10.901, 14.044], [-2.098, -15.261, 14.044], [-5.119, -6.54, 14.044], [-4.951, -10.901, 14.044], [-4.783, -15.261, 14.044], [-5.37, 0.0, 12.444], [0.0, 0.0, 12.444], [-7.888, -4.36, 12.444], [-7.72, -8.72, 12.444], [-7.552, -13.081, 12.444], [-2.685, 0.0, 12.444], [-2.517, -4.36, 12.444], [-2.35, -8.72, 12.444], [-2.182, -13.081, 12.444], [-5.203, -4.36, 12.444], [-5.035, -8.72, 12.444], [-4.867, -13.081, 12.444], [-3.944, -2.18, 11.657], [-6.629, -2.18, 11.657], [-6.461, -6.54, 11.657], [-6.294, -10.901, 11.657], [-6.126, -15.261, 11.657], [-1.259, -2.18, 11.657], [-1.091, -6.54, 11.657], [-8.979, -10.901, 11.657], [-8.811, -15.261, 11.657], [-3.776, -6.54, 11.657], [-3.608, -10.901, 11.657], [-3.44, -15.261, 11.657], [-4.028, 0.0, 10.068], [-6.713, 0.0, 10.068], [-6.545, -4.36, 10.068], [-6.377, -8.72, 10.068], [-6.21, -13.081, 10.068], [-1.343, 0.0, 10.068], [-1.175, -4.36, 10.068], [-1.007, -8.72, 10.068], [-8.895, -13.081, 10.068], [-3.86, -4.36, 10.068], [-3.692, -8.72, 10.068], [-3.524, -13.081, 10.068], [-2.601, -2.18, 9.286], [-5.286, -2.18, 9.286], [-5.119, -6.54, 9.286], [-4.951, -10.901, 9.286], [-4.783, -15.261, 9.286], [-7.972, -2.18, 9.286], [-7.804, -6.54, 9.286], [-7.636, -10.901, 9.286], [-7.468, -15.261, 9.286], [-2.434, -6.54, 9.286], [-2.266, -10.901, 9.286], [-2.098, -15.261, 9.286], [-2.685, 0.0, 7.704], [-5.37, 0.0, 7.704], [-5.203, -4.36, 7.704], [-5.035, -8.72, 7.704], [-4.867, -13.081, 7.704], [0.0, 0.0, 7.704], [-7.888, -4.36, 7.704], [-7.72, -8.72, 7.704], [-7.552, -13.081, 7.704], [-2.517, -4.36, 7.704], [-2.35, -8.72, 7.704], [-2.182, -13.081, 7.704], [-1.259, -2.18, 7.042], [-3.944, -2.18, 7.042], [-3.776, -6.54, 7.042], [-3.608, -10.901, 7.042], [-3.44, -15.261, 7.042], [-6.629, -2.18, 7.042], [-6.461, -6.54, 7.042], [-6.294, -10.901, 7.042], [-6.126, -15.261, 7.042], [-1.091, -6.54, 7.042], [-8.979, -10.901, 7.042], [-8.811, -15.261, 7.042]]}}], "notes_on_the_results": {"notes": ["in the first cell, the atoms of the sheet's lowest plane lie from 1.39 to 2.51 Å over the contact's top plane, and the barriers are means over places that differ by up to 0.81 eV", "in the second cell, the atoms of the sheet's lowest plane lie from 1.40 to 2.49 Å over the contact's top plane, and the barriers are means over places that differ by up to 0.82 eV", "the sheet is polar, so its ionisation energy and affinity are those of the side that faces the contact; on the free sheet's far side the vacuum level differs from that side's by −1.36 eV, in r²SCAN", "in the slab's own method the sheet's conduction edge lies at −0.02 eV from the Fermi level, so with 0.1 eV of smearing electrons enter that band and hold the Fermi level there; the electron barrier uses HSE06's edge with its spin–orbit shift, which lies at +0.13 eV from that one", "a bond in the sheet has changed by over 10%, so the barriers only say where the free sheet's edges would lie"]}, "run_times": ["starting structure from the learned potential PET-MAD, 2 runs (146 to 170 atoms): 133 to 140 s each on 16 vCPUs (Intel Xeon).", "r²SCAN+rVV10 relaxation in our DFT code, 2 runs (146 to 170 atoms): 2,944 to 4,406 s each on 60 vCPUs (AMD EPYC).", "r²SCAN+rVV10 single point in our DFT code, 2 runs (146 to 170 atoms): 356 to 392 s each on 60 vCPUs (AMD EPYC).", "r²SCAN+rVV10 single points on the whole and its two parts in our DFT code, 2 runs (146 to 170 atoms): 264 to 1,485 s each on 60 vCPUs (AMD EPYC, Intel Xeon)."]}